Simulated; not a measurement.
{"formula": "Ba3In2Ge3", "space_group": "Cmcm", "property": "Bader charges", "method": {"name": "r²SCAN, with Bader's analysis of the density", "program": "our DFT code", "known_error": "In our tests on over 100 crystals, our DFT code's and VASP's mean charges of an element differed by 0.01 e in the median, and by about 0.3 e at most, in perchlorates, where our DFT code's match a calculation with all the electrons."}, "notes": ["Sites are numbered by element in the order of the structure's list, and are given only where an element's atoms differ by 0.05 e or more.", "A Bader charge is not an oxidation state: in a salt it's usually smaller, and in an alloy it also counts how the atoms share the space.", "Our own script averages the atoms' charges, and gives any maximum of the density on a bond between two like atoms of a non-metal or metalloid to those atoms.", "Electrons between the atoms, as in an electride, count as an atom's unless the density has a maximum there."], "values": {"mean_charges_e": {"Ba": 1.19, "In": -0.02, "Ge": -1.17}, "charges_of_unlike_sites_e": {"Ba1": 1.13, "Ba2": 1.21, "Ge1": -1.4, "Ge2": -1.06}, "mean_basin_volumes_Å3": {"Ba": 30.4, "In": 27.0, "Ge": 34.4}}, "structure": {"cell": {"a": 4.713, "b": 13.156, "c": 16.016}, "sites": [["Ba", "4c", 0, 0.1587, 0.25], ["Ba", "8f", 0, 0.4351, 0.1067], ["In", "8f", 0, 0.2604, 0.5923], ["Ge", "4c", 0, 0.8524, 0.25], ["Ge", "8f", 0, 0.1339, 0.0481]], "relaxed_in": "r²SCAN", "starting_structure": "a calculated one from the Alexandria database"}, "ground_state": {"method": "r²SCAN", "program": "our DFT code", "energy_above_hull_meV_per_atom": 52, "magnetic_order": "none"}, "run_times": {"this_property": ["Our DFT code, r²SCAN single point with Bader charges (16 atoms, 225 k-points): 17 s on 16 vCPUs (AMD EPYC)."]}}